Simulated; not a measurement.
{"formula": "Cs6GaSb3", "space_group": "P2_1/m", "property": "electric field gradients and quadrupole couplings", "method": {"name": "r²SCAN+rVV10", "program": "dft", "known_error": "In our tests on 74 crystals, 83 quadrupole couplings of various elements lay typically 10% from the measured ones, and within 25% four times in five, though small ones can be far off."}, "notes": ["The gradients are for atoms at rest. Vzz is the tensor's principal value of largest size. A coupling is the size of eQVzz/h, for the isotope's tabulated quadrupole moment Q (Stone, IAEA, INDC(NDS)-0833, 2021). A site's number counts its element's sites in the structure's order.", "Spin–orbit coupling is left out, which can move the gradients at and beside Sb. In our tests it moved some heavy elements' by next to nothing, and Bi's in Bi₂Se₃ by over half.", "The remaining notes are on the crystal's structure and ground state.", "Without spin–orbit coupling, a narrow gap in r²SCAN+rVV10 of a compound of Sb, Te, Hg or Tl can be too wide as well as too narrow."], "caution": "Some of these results are doubtful; see the notes after them.", "values": {"sites": {"Cs1": {"Vzz_1e21_V_per_m2": 2.96, "asymmetry": 0.67, "isotope": "133Cs", "quadrupole_coupling_size_MHz": 0.245, "highest_NQR_line_MHz": 0.05}, "Cs2": {"Vzz_1e21_V_per_m2": -2.12, "asymmetry": 0.24, "isotope": "133Cs", "quadrupole_coupling_size_MHz": 0.176, "highest_NQR_line_MHz": 0.037}, "Cs3": {"Vzz_1e21_V_per_m2": 3.67, "asymmetry": 0.41, "isotope": "133Cs", "quadrupole_coupling_size_MHz": 0.305, "highest_NQR_line_MHz": 0.064}, "Cs4": {"Vzz_1e21_V_per_m2": 11.0, "asymmetry": 0.78, "isotope": "133Cs", "quadrupole_coupling_size_MHz": 0.914, "highest_NQR_line_MHz": 0.183}, "Cs5": {"Vzz_1e21_V_per_m2": -6.3, "asymmetry": 0.21, "isotope": "133Cs", "quadrupole_coupling_size_MHz": 0.523, "highest_NQR_line_MHz": 0.112}, "Cs6": {"Vzz_1e21_V_per_m2": 9.39, "asymmetry": 0.42, "isotope": "133Cs", "quadrupole_coupling_size_MHz": 0.779, "highest_NQR_line_MHz": 0.164}, "Ga": {"Vzz_1e21_V_per_m2": 13.0, "asymmetry": 0.14, "isotope": "69Ga", "quadrupole_coupling_size_MHz": 53.6, "highest_NQR_line_MHz": 26.9}, "Sb1": {"Vzz_1e21_V_per_m2": 18.6, "asymmetry": 0.92, "Vzz_axis": "towards a neighbouring Ga", "isotope": "121Sb", "quadrupole_coupling_size_MHz": 244, "highest_NQR_line_MHz": 65.4}, "Sb2": {"Vzz_1e21_V_per_m2": 18.4, "asymmetry": 0.49, "Vzz_axis": "towards a neighbouring Ga", "isotope": "121Sb", "quadrupole_coupling_size_MHz": 242, "highest_NQR_line_MHz": 69.6}, "Sb3": {"Vzz_1e21_V_per_m2": 21.4, "asymmetry": 0.71, "Vzz_axis": "towards a neighbouring Ga", "isotope": "121Sb", "quadrupole_coupling_size_MHz": 281, "highest_NQR_line_MHz": 78.1}}}, "structure": {"cell": {"a": 10.785, "b": 6.456, "c": 12.675, "beta": 101.21}, "sites": [["Cs", "2e", 0.0437, 0.25, 0.0789], ["Cs", "2e", 0.0522, 0.25, 0.4455], ["Cs", "2e", 0.3692, 0.25, 0.9811], ["Cs", "2e", 0.378, 0.25, 0.3253], ["Cs", "2e", 0.4018, 0.25, 0.6343], ["Cs", "2e", 0.7406, 0.25, 0.2162], ["Ga", "2e", 0.8249, 0.25, 0.7206], ["Sb", "2e", 0.0714, 0.25, 0.7675], ["Sb", "2e", 0.6901, 0.25, 0.876], ["Sb", "2e", 0.7127, 0.25, 0.5178]], "relaxed_in": "r²SCAN+rVV10", "starting_structure": "a measured one from the Crystallography Open Database"}, "ground_state": {"method": "r²SCAN+rVV10", "program": "dft", "energy_above_hull_meV_per_atom": 0, "magnetic_order": "none"}, "notes_on_the_results": {"notes": ["By Löwdin's projections, Sb1's p orbital along the axis of Vzz holds 1.09 electrons, and the two across it 1.34 each on average; Sb2's p orbital along the axis of Vzz holds 1.10 electrons, and the two across it 1.35 each on average; Sb3's p orbital along the axis of Vzz holds 1.08 electrons, and the two across it 1.34 each on average. These counts move charge from anions to cations, so they compare only between sites with like neighbours, and to about 0.03 electron. In our tests such counts followed large changes of a gradient, but not always those of about 10%.", "Where the asymmetry is near 1, Vzz's sign and axis say little."]}, "run_times": {"this_property": ["r²SCAN+rVV10 single point with electric field gradients (20 atoms, 50 k-points): 20 s on 16 vCPUs (AMD EPYC).", "r²SCAN+rVV10 single point (20 atoms, 50 k-points): 43 s on 16 vCPUs (AMD EPYC).", "Together these used 17 vCPU-minutes."]}}